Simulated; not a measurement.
{"formula": "NiMnO2F2", "space_group": "P2/c", "property": "orbital make-up of the electronic states", "method": {"name": "r²SCAN+U (U = 2.4 eV on Ni and 1.7 eV on Mn), with Löwdin's projections of the states", "program": "our DFT code", "known_error": "In our tests on eleven compounds of Cr to Ni, VASP's U, which acts on other orbitals than our DFT code's, gave the d states 1 to 9 points more of the valence edge, in one made the lowest empty state another band's, and moved the d states' centre up by up to 0.4 eV and the anion's p down by up to 0.6 in the five where those were compared, while another choice of orbitals often changes a share by 10 to 60% of itself."}, "notes": ["Our DFT code projects the states on free atoms' orbitals, made orthogonal by Löwdin's method, and our own script averages over energy, so counts and shares are approximate.", "A shell's centre is the mean energy of the middle 80% of its filled states, over all its element's atoms, and its marks are the means around their 10% and 90% points. Its count includes its share of the bonds, so a formally empty shell has one too.", "What a shell has below the lowest energy that is counted, as in the 2s bands of N, O and F, is left out, so its count can be short.", "Energies are from the valence-band top, and states are counted down to −12 eV. A shell may have gaps between its marks, so its centre is a mean and needn't be a level. Weight in a distant band can pull a mark far out, and the centre too.", "The U lowers the filled states of the shell that it acts on and raises the empty ones, so these figures depend on its size.", "The shares of the highest filled and the lowest empty state are means over any states that are degenerate with them. Those within 0.3 eV can differ, since a flatter band nearby can outweigh that state.", "The rest of the states lies in shells that aren't named, such as most elements' outer s, or in no orbital, as between the atoms. Most metals' empty p shells aren't projected on, so their neighbours' counts and shares take in part of that weight.", "The remaining notes are on the crystal's structure and ground state.", "In our tests on oxides, the gap in r²SCAN with a U missed measured ones by 0.5 eV on average, and was about as often too wide as too narrow.", "r²SCAN+U can choose the wrong magnetic order, or give one to a crystal that really has none."], "structure": {"cell": {"a": 4.48, "b": 5.483, "c": 4.939, "beta": 89.86}, "sites": [["Ni", "2e", 0, 0.1668, 0.25], ["Mn", "2f", 0.5, 0.6163, 0.25], ["O", "4g", 0.2779, 0.3928, 0.4291], ["F", "4g", 0.2432, 0.1228, 0.9018]], "relaxed_in": "r²SCAN+U (U = 2.4 eV on Ni and 1.7 eV on Mn)", "starting_structure": "a calculated one, made by putting other elements into a structure from the Materials Project or the Crystallography Open Database and relaxing it with the learned potential PET-OMat"}, "values": {"filled_shells": {"Ni 3d": {"electrons_per_atom": 8.1, "centre_eV": -2.69, "lower_mark_eV": -5.6, "upper_mark_eV": -1.1}, "Mn 3d": {"electrons_per_atom": 4.8, "centre_eV": -3.87, "lower_mark_eV": -6.2, "upper_mark_eV": -1.1}, "O 2p": {"electrons_per_atom": 4.9, "centre_eV": -2.83, "lower_mark_eV": -5.7, "upper_mark_eV": -0.4}, "F 2p": {"electrons_per_atom": 5.7, "centre_eV": -4.44, "lower_mark_eV": -6.4, "upper_mark_eV": -2.1}}, "shares_within_0.3_eV_of_the_valence_band_top_percent": {"O 2p": 73, "Ni 3d": 11, "Mn 3d": 11, "F 2p": 3, "the rest": 1}, "shares_within_0.3_eV_of_the_conduction_band_bottom_percent": {"Mn 3d": 61, "O 2p": 24, "F 2p": 7, "Ni 3d": 3, "the rest": 5}, "shares_of_the_highest_filled_state_percent": {"O 2p": 81, "Mn 3d": 11, "Ni 3d": 6, "F 2p": 2, "the rest": 1}, "shares_of_the_lowest_empty_state_percent": {"Mn 3d": 64, "O 2p": 19, "F 2p": 7, "Ni 3d": 4, "the rest": 6}}, "ground_state": {"method": "r²SCAN+U", "program": "our DFT code", "energy_above_hull_meV_per_atom": 42, "magnetic_order": "antiferromagnetic"}, "run_times": {"this_property": ["Our DFT code, r²SCAN+U single point with density of states (24 atoms, 90 k-points, 715-point k-mesh for the density of states, spin-polarised): 62 s on 16 vCPUs (AMD EPYC)."]}}